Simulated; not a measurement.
{"formula": "Mg2Zn3", "space_group": "Cmce", "property": "Bader charges", "method": {"name": "r²SCAN, with Bader's analysis of the density", "program": "our DFT code", "known_error": "In our tests on over 100 crystals, our DFT code's and VASP's mean charges of an element differed by 0.01 e in the median, and by about 0.3 e at most, in perchlorates, where our DFT code's match a calculation with all the electrons."}, "notes": ["Sites are numbered by element in the order of the structure's list, and are given only where an element's atoms differ by 0.05 e or more.", "A Bader charge is not an oxidation state: in a salt it's usually smaller, and in an alloy it also counts how the atoms share the space.", "Our own script averages the atoms' charges, and gives any maximum of the density on a bond between two like atoms of a non-metal or metalloid to those atoms.", "Electrons between the atoms, as in an electride, count as an atom's unless the density has a maximum there."], "structure": {"cell": {"a": 5.112, "b": 9.22, "c": 7.436}, "sites": [["Mg", "8f", 0, 0.1489, 0.4024], ["Zn", "4a", 0, 0, 0], ["Zn", "8e", 0.25, 0.39, 0.25]], "relaxed_in": "r²SCAN", "starting_structure": "a calculated one from the Alexandria database"}, "values": {"mean_charges_e": {"Mg": 1.51, "Zn": -1.01}, "charges_of_unlike_sites_e": {"Zn1": -0.65, "Zn2": -1.19}, "mean_basin_volumes_Å3": {"Mg": 7.3, "Zn": 24.3}}, "ground_state": {"method": "r²SCAN", "program": "our DFT code", "energy_above_hull_meV_per_atom": 49, "magnetic_order": "none"}, "run_times": {"this_property": ["Our DFT code, r²SCAN single point with Bader charges (10 atoms, 600 k-points): 33 s on 4 vCPUs (AMD EPYC)."]}}